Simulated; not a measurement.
{"series": "Fluorite oxides with 2 La on cation sites and 1 anion vacancy, in a cell of 32 formula units, as a (111) film at 0% strain", "what_changes": "the host", "about": "These values are gathered from the members' own records, and the series may have further members that aren't given here. A pair of members is compared in the methods that have both. The methods disagree on it if two put it in opposite orders, each by more than any stated margin, and it's otherwise too close to tell if one is within that margin. Signs are counted likewise. A percentage is null where the mean size is within the margin. Agreement between methods doesn't show that they're right.", "quantities": [{"quantity": "the monoclinic (P2₁/c) phase's energy over that of the polar phase in the film's named orientation, in meV per formula unit", "methods_and_checks": ["DFT, from structures that the learned potential PET-MAD proposed. Each semilocal functional has its own relaxations, and any other method is a single point on those of r²SCAN+rVV10. A film is a bulk cell, strained from its own composition's stress-free polar phase. This phase takes its lowest orientation on that plane in r²SCAN+rVV10, while the polar one that it's set against isn't turned. The other methods mostly keep that orientation, which needn't be their lowest. The nearest checks against measurements follow, for r²SCAN+rVV10. The tetragonal phase's energy over the monoclinic's at 0 K, against the heats of that change in hot HfO2 and ZrO2: 28% too high on 2 values (mark 30%); the change is 98% off. This missed our marks. Whether the dopants with which one lab found a high remanent polarisation (Y, La, Sr, Ba, Nd, Sm and Er) favour polar over monoclinic HfO2, at 6.25%, more than those with a low one (Al, Ga, In, Mg, Co and Ni): 42 of 42 pairs go the right way. This met our marks. The order within either group wasn't tested. Which way HfO2's phases move with more Y, Sr, Ba, Mg or Ce, against experiment: 5 of 6 go the right way. This met our marks. The wrong one is Mg's."]}, {"quantity": "the tetragonal (P4₂/nmc) phase's energy over that of the polar phase in the film's named orientation, in meV per formula unit", "methods_and_checks": ["DFT, from structures that the learned potential PET-MAD proposed. Each semilocal functional has its own relaxations, and any other method is a single point on those of r²SCAN+rVV10. A film is a bulk cell, strained from its own composition's stress-free polar phase. This phase takes its lowest orientation on that plane in r²SCAN+rVV10, while the polar one that it's set against isn't turned. The other methods mostly keep that orientation, which needn't be their lowest. The nearest checks against measurements follow, for r²SCAN+rVV10. The tetragonal phase's energy over the monoclinic's at 0 K, against the heats of that change in hot HfO2 and ZrO2: 28% too high on 2 values (mark 30%); the change is 98% off. This missed our marks. Whether the dopants with which one lab found a high remanent polarisation (Y, La, Sr, Ba, Nd, Sm and Er) favour polar over monoclinic HfO2, at 6.25%, more than those with a low one (Al, Ga, In, Mg, Co and Ni): 42 of 42 pairs go the right way. This met our marks. The order within either group wasn't tested. Which way HfO2's phases move with more Y, Sr, Ba, Mg or Ce, against experiment: 5 of 6 go the right way. This met our marks. The wrong one is Mg's."], "members": [{"member": "Hf0.5Zr0.5O2", "note": "Its own record lists a doubt. The cell that is listed as tetragonal is so only on average. It has distorted with the cell's own period, and only 61% of the Hf and Zr that could have eight bonds keep them. An undistorted tetragonal phase would lie higher.", "r²SCAN+rVV10": 17.4, "r²SCAN": 18.9, "PBEsol": 15.3, "LDA": 6.2, "HSE06": 16.8}, {"member": "HfO2", "note": "Its own record lists a doubt. The cell that is listed as tetragonal is so only on average. It has distorted with the cell's own period, and only 34% of the Hf and Zr that could have eight bonds keep them. An undistorted tetragonal phase would lie higher.", "r²SCAN+rVV10": 30.9, "r²SCAN": 31.2, "PBEsol": 25.4, "LDA": 20.9, "HSE06": 25.7}, {"member": "ZrO2", "r²SCAN": 4.5, "PBEsol": 0.9, "LDA": -12.6, "HSE06": 5.2}]}, {"quantity": "the best-oriented polar phase's energy over that of the polar phase in the film's named orientation, in meV per formula unit", "methods_and_checks": ["DFT, from structures that the learned potential PET-MAD proposed. Each semilocal functional has its own relaxations, and any other method is a single point on those of r²SCAN+rVV10. A film is a bulk cell, strained from its own composition's stress-free polar phase. This phase takes its lowest orientation on that plane in r²SCAN+rVV10, while the polar one that it's set against isn't turned. The other methods mostly keep that orientation, which needn't be their lowest. The nearest checks against measurements follow, for r²SCAN+rVV10. The tetragonal phase's energy over the monoclinic's at 0 K, against the heats of that change in hot HfO2 and ZrO2: 28% too high on 2 values (mark 30%); the change is 98% off. This missed our marks. Whether the dopants with which one lab found a high remanent polarisation (Y, La, Sr, Ba, Nd, Sm and Er) favour polar over monoclinic HfO2, at 6.25%, more than those with a low one (Al, Ga, In, Mg, Co and Ni): 42 of 42 pairs go the right way. This met our marks. The order within either group wasn't tested. Which way HfO2's phases move with more Y, Sr, Ba, Mg or Ce, against experiment: 5 of 6 go the right way. This met our marks. The wrong one is Mg's."], "members": [{"member": "Hf0.5Zr0.5O2", "r²SCAN+rVV10": 0.0, "r²SCAN": 0.0, "PBEsol": 0.0, "LDA": 0.0, "HSE06": 0.0}, {"member": "HfO2", "r²SCAN+rVV10": 0.0, "r²SCAN": 0.0, "PBEsol": 0.0, "LDA": 0.0, "HSE06": 0.0}, {"member": "ZrO2", "r²SCAN+rVV10": 0.0, "r²SCAN": 0.0, "PBEsol": 0.0, "LDA": 0.0, "HSE06": 0.0}], "agreement": {"margin": 2.0, "all methods": {"on_each_member's_sign": {"agree": 0, "disagree": 0, "too_close_to_tell": 3}, "on_each_pair's_order": {"agree": 0, "disagree": 0, "too_close_to_tell": 3}}, "r²SCAN against r²SCAN+rVV10": {"on_each_member's_sign": {"agree": 0, "disagree": 0, "too_close_to_tell": 3}, "on_each_pair's_order": {"agree": 0, "disagree": 0, "too_close_to_tell": 3}, "mean_difference": 0.0, "mean_absolute_difference_as_percent_of_the_mean_size": null, "mean_absolute_difference_in_changes_between_members_as_percent_of_their_mean_size": null}, "PBEsol against r²SCAN+rVV10": {"on_each_member's_sign": {"agree": 0, "disagree": 0, "too_close_to_tell": 3}, "on_each_pair's_order": {"agree": 0, "disagree": 0, "too_close_to_tell": 3}, "mean_difference": 0.0, "mean_absolute_difference_as_percent_of_the_mean_size": null, "mean_absolute_difference_in_changes_between_members_as_percent_of_their_mean_size": null}, "LDA against r²SCAN+rVV10": {"on_each_member's_sign": {"agree": 0, "disagree": 0, "too_close_to_tell": 3}, "on_each_pair's_order": {"agree": 0, "disagree": 0, "too_close_to_tell": 3}, "mean_difference": 0.0, "mean_absolute_difference_as_percent_of_the_mean_size": null, "mean_absolute_difference_in_changes_between_members_as_percent_of_their_mean_size": null}, "HSE06 against r²SCAN+rVV10": {"on_each_member's_sign": {"agree": 0, "disagree": 0, "too_close_to_tell": 3}, "on_each_pair's_order": {"agree": 0, "disagree": 0, "too_close_to_tell": 3}, "mean_difference": 0.0, "mean_absolute_difference_as_percent_of_the_mean_size": null, "mean_absolute_difference_in_changes_between_members_as_percent_of_their_mean_size": null}}}, {"quantity": "the polar phase's gap, in eV", "methods_and_checks": ["DFT, from structures that the learned potential PET-MAD proposed. Each semilocal functional has its own relaxations, and any other method is a single point on those of r²SCAN+rVV10. A film is a bulk cell, strained from its own composition's stress-free polar phase. The gap counts a defect's level. The nearest checks against measurements follow. The HSE06 gap, against a film of Hf0.5Zr0.5O2: 6% too high on 1 value (mark 10%). This met our marks."], "members": [{"member": "Hf0.5Zr0.5O2", "r²SCAN+rVV10": 3.94, "r²SCAN": 3.98, "PBEsol": 3.47, "LDA": 3.45, "HSE06": 5.01}, {"member": "HfO2", "r²SCAN+rVV10": 3.98, "r²SCAN": 4.03, "PBEsol": 3.5, "LDA": 3.48, "HSE06": 5.05}, {"member": "ZrO2", "r²SCAN+rVV10": 3.84, "r²SCAN": 3.88, "PBEsol": 3.39, "LDA": 3.37, "HSE06": 4.91}], "agreement": {"margin": 0.03, "all methods": {"on_each_member's_sign": {"agree": 3, "disagree": 0}, "on_each_pair's_order": {"agree": 2, "disagree": 0, "too_close_to_tell": 1}}, "r²SCAN against r²SCAN+rVV10": {"on_each_member's_sign": {"agree": 3, "disagree": 0}, "on_each_pair's_order": {"agree": 3, "disagree": 0}, "mean_difference": 0.0433, "mean_absolute_difference_as_percent_of_the_mean_size": 1.1, "mean_absolute_difference_in_changes_between_members_as_percent_of_their_mean_size": 7.1}, "PBEsol against r²SCAN+rVV10": {"on_each_member's_sign": {"agree": 3, "disagree": 0}, "on_each_pair's_order": {"agree": 2, "disagree": 0, "too_close_to_tell": 1}, "mean_difference": -0.467, "mean_absolute_difference_as_percent_of_the_mean_size": 11.9, "mean_absolute_difference_in_changes_between_members_as_percent_of_their_mean_size": 21.4}, "LDA against r²SCAN+rVV10": {"on_each_member's_sign": {"agree": 3, "disagree": 0}, "on_each_pair's_order": {"agree": 2, "disagree": 0, "too_close_to_tell": 1}, "mean_difference": -0.487, "mean_absolute_difference_as_percent_of_the_mean_size": 12.4, "mean_absolute_difference_in_changes_between_members_as_percent_of_their_mean_size": 21.4}, "HSE06 against r²SCAN+rVV10": {"on_each_member's_sign": {"agree": 3, "disagree": 0}, "on_each_pair's_order": {"agree": 3, "disagree": 0}, "mean_difference": 1.07, "mean_absolute_difference_as_percent_of_the_mean_size": 27.3, "mean_absolute_difference_in_changes_between_members_as_percent_of_their_mean_size": 0.0}}}, {"quantity": "the barrier to uniform reversal by the tetragonal structure, in meV per formula unit", "methods_and_checks": ["DFT, from structures that the learned potential PET-MAD proposed. Each semilocal functional has its own relaxations, and any other method is a single point on those of r²SCAN+rVV10. A film is a bulk cell, strained from its own composition's stress-free polar phase. A barrier is its top over the starting state, so it leaves out the larger climb from any lower structure on the way. Barriers have no measured values. The nearest checks against measurements follow, for r²SCAN+rVV10. The steepest slope of a uniform reversal's energy against its polarisation, on the route where it's least, against the coercive fields along c of (111) HfO2 films with Ce, Y or Zr: 7.7 times as large on 5 values (mark 50%). This missed our marks. Films switch by nuclei and moving walls."], "members": [{"member": "Hf0.5Zr0.5O2", "r²SCAN+rVV10": 59.6, "r²SCAN": 56.6, "PBEsol": 52.5, "LDA": 53.3, "HSE06": 53.6}, {"member": "HfO2", "r²SCAN+rVV10": 73.2, "r²SCAN": 69.7, "PBEsol": 64.7, "LDA": 66.1, "HSE06": 64.9}, {"member": "ZrO2", "r²SCAN+rVV10": 48.9, "r²SCAN": 50.2, "PBEsol": 44.9, "LDA": 42.4, "HSE06": 45.3}], "agreement": {"margin": 2.0, "all methods": {"on_each_member's_sign": {"agree": 3, "disagree": 0}, "on_each_pair's_order": {"agree": 3, "disagree": 0}}, "r²SCAN against r²SCAN+rVV10": {"on_each_member's_sign": {"agree": 3, "disagree": 0}, "on_each_pair's_order": {"agree": 3, "disagree": 0}, "mean_difference": -1.73, "mean_absolute_difference_as_percent_of_the_mean_size": 4.3, "mean_absolute_difference_in_changes_between_members_as_percent_of_their_mean_size": 19.8}, "PBEsol against r²SCAN+rVV10": {"on_each_member's_sign": {"agree": 3, "disagree": 0}, "on_each_pair's_order": {"agree": 3, "disagree": 0}, "mean_difference": -6.53, "mean_absolute_difference_as_percent_of_the_mean_size": 10.8, "mean_absolute_difference_in_changes_between_members_as_percent_of_their_mean_size": 18.5}, "LDA against r²SCAN+rVV10": {"on_each_member's_sign": {"agree": 3, "disagree": 0}, "on_each_pair's_order": {"agree": 3, "disagree": 0}, "mean_difference": -6.63, "mean_absolute_difference_as_percent_of_the_mean_size": 11.0, "mean_absolute_difference_in_changes_between_members_as_percent_of_their_mean_size": 3.3}, "HSE06 against r²SCAN+rVV10": {"on_each_member's_sign": {"agree": 3, "disagree": 0}, "on_each_pair's_order": {"agree": 3, "disagree": 0}, "mean_difference": -5.97, "mean_absolute_difference_as_percent_of_the_mean_size": 9.9, "mean_absolute_difference_in_changes_between_members_as_percent_of_their_mean_size": 19.3}}}, {"quantity": "the barrier to uniform reversal across the cation planes, in meV per formula unit", "methods_and_checks": ["DFT, from structures that the learned potential PET-MAD proposed. Each semilocal functional has its own relaxations, and any other method is a single point on those of r²SCAN+rVV10. A film is a bulk cell, strained from its own composition's stress-free polar phase. A barrier is its top over the starting state, so it leaves out the larger climb from any lower structure on the way. Barriers have no measured values. The nearest checks against measurements follow, for r²SCAN+rVV10. The steepest slope of a uniform reversal's energy against its polarisation, on the route where it's least, against the coercive fields along c of (111) HfO2 films with Ce, Y or Zr: 7.7 times as large on 5 values (mark 50%). This missed our marks. Films switch by nuclei and moving walls."], "members": [{"member": "Hf0.5Zr0.5O2", "r²SCAN+rVV10": 137.3, "r²SCAN": 147.7, "PBEsol": 138.4, "LDA": 137.0, "HSE06": 163.8}, {"member": "HfO2", "r²SCAN+rVV10": 153.5, "r²SCAN": 164.4, "PBEsol": 153.0, "LDA": 151.4, "HSE06": 178.2}, {"member": "ZrO2", "r²SCAN+rVV10": 124.5, "r²SCAN": 135.0, "PBEsol": 126.8, "LDA": 125.9, "HSE06": 152.5}], "agreement": {"margin": 2.0, "all methods": {"on_each_member's_sign": {"agree": 3, "disagree": 0}, "on_each_pair's_order": {"agree": 3, "disagree": 0}}, "r²SCAN against r²SCAN+rVV10": {"on_each_member's_sign": {"agree": 3, "disagree": 0}, "on_each_pair's_order": {"agree": 3, "disagree": 0}, "mean_difference": 10.6, "mean_absolute_difference_as_percent_of_the_mean_size": 7.7, "mean_absolute_difference_in_changes_between_members_as_percent_of_their_mean_size": 1.7}, "PBEsol against r²SCAN+rVV10": {"on_each_member's_sign": {"agree": 3, "disagree": 0}, "on_each_pair's_order": {"agree": 3, "disagree": 0}, "mean_difference": 0.967, "mean_absolute_difference_as_percent_of_the_mean_size": 0.9, "mean_absolute_difference_in_changes_between_members_as_percent_of_their_mean_size": 9.7}, "LDA against r²SCAN+rVV10": {"on_each_member's_sign": {"agree": 3, "disagree": 0}, "on_each_pair's_order": {"agree": 3, "disagree": 0}, "mean_difference": -0.333, "mean_absolute_difference_as_percent_of_the_mean_size": 0.9, "mean_absolute_difference_in_changes_between_members_as_percent_of_their_mean_size": 12.1}, "HSE06 against r²SCAN+rVV10": {"on_each_member's_sign": {"agree": 3, "disagree": 0}, "on_each_pair's_order": {"agree": 3, "disagree": 0}, "mean_difference": 26.4, "mean_absolute_difference_as_percent_of_the_mean_size": 19.1, "mean_absolute_difference_in_changes_between_members_as_percent_of_their_mean_size": 11.4}}}, {"quantity": "the barrier on the lowest free path found, in meV per formula unit", "methods_and_checks": ["DFT, from structures that the learned potential PET-MAD proposed. Each semilocal functional has its own relaxations, and any other method is a single point on those of r²SCAN+rVV10. A film is a bulk cell, strained from its own composition's stress-free polar phase. A barrier is its top over the starting state, so it leaves out the larger climb from any lower structure on the way. On a free path the rows of atoms needn't reverse in step, so its barrier depends on the cell's size. The main method is r²SCAN+rVV10. The other methods have only the saddle that is highest in the main one. Barriers have no measured values. The nearest checks against measurements follow, for r²SCAN+rVV10. The steepest slope of a uniform reversal's energy against its polarisation, on the route where it's least, against the coercive fields along c of (111) HfO2 films with Ce, Y or Zr: 7.7 times as large on 5 values (mark 50%). This missed our marks. Films switch by nuclei and moving walls."], "members": [{"member": "Hf0.5Zr0.5O2", "r²SCAN+rVV10": 40.7, "r²SCAN": 46.6, "PBEsol": 42.3, "LDA": 40.4, "HSE06": 53.1}, {"member": "HfO2", "note": "Its own record lists a doubt. r²SCAN+rVV10 found no saddle near the free path's top, which was only relaxed across PET-MAD's path, and wasn't relaxed in other functionals. The free path's top lies at 1.82 eV a cell in PET-MAD and 1.13 in r²SCAN+rVV10, where an atom has moved 1.31 Å from the path. So the search is a poor guide here, and it wasn't tested that this saddle still joins the two states.", "r²SCAN+rVV10": 35.5, "HSE06": 29.5}, {"member": "ZrO2", "r²SCAN+rVV10": 29.5, "r²SCAN": 27.9, "PBEsol": 26.5, "LDA": 23.7, "HSE06": 25.7}], "agreement": {"margin": 2.0, "all methods": {"on_each_member's_sign": {"agree": 3, "disagree": 0}, "on_each_pair's_order": {"agree": 3, "disagree": 0}}, "HSE06 against r²SCAN+rVV10": {"on_each_member's_sign": {"agree": 3, "disagree": 0}, "on_each_pair's_order": {"agree": 3, "disagree": 0}, "mean_difference": 0.867, "mean_absolute_difference_as_percent_of_the_mean_size": 21.0, "mean_absolute_difference_in_changes_between_members_as_percent_of_their_mean_size": 164.3}, "r²SCAN against r²SCAN+rVV10": {"on_each_member's_sign": {"agree": 2, "disagree": 0}, "on_each_pair's_order": {"agree": 1, "disagree": 0}, "mean_difference": 2.15, "mean_absolute_difference_as_percent_of_the_mean_size": 10.7, "mean_absolute_difference_in_changes_between_members_as_percent_of_their_mean_size": 67.0}, "PBEsol against r²SCAN+rVV10": {"on_each_member's_sign": {"agree": 2, "disagree": 0}, "on_each_pair's_order": {"agree": 1, "disagree": 0}, "mean_difference": -0.7, "mean_absolute_difference_as_percent_of_the_mean_size": 6.6, "mean_absolute_difference_in_changes_between_members_as_percent_of_their_mean_size": 41.1}, "LDA against r²SCAN+rVV10": {"on_each_member's_sign": {"agree": 2, "disagree": 0}, "on_each_pair's_order": {"agree": 1, "disagree": 0}, "mean_difference": -3.05, "mean_absolute_difference_as_percent_of_the_mean_size": 8.7, "mean_absolute_difference_in_changes_between_members_as_percent_of_their_mean_size": 49.1}}}, {"quantity": "the polarisation that reverses by the tetragonal structure, in μC/cm²", "methods_and_checks": ["DFT, from structures that the learned potential PET-MAD proposed. Each semilocal functional has its own relaxations, and any other method is a single point on those of r²SCAN+rVV10. A film is a bulk cell, strained from its own composition's stress-free polar phase. The nearest checks against measurements follow, for r²SCAN+rVV10. The polarisation by the tetragonal route, against spontaneous ones inferred from Y-doped HfO2 films: 12% off on 3 values (mark 20%). This met our marks. That polarisation, against √3 times the remanent one of (111) HfO2 films with Ce, Y or Zr: 2.1 times as large on 5 values (mark 20%); the changes are 46% off; 2 of 2 go the right way. This missed our marks. A remanent value counts only the part of a film that is polar and switches."], "members": [{"member": "Hf0.5Zr0.5O2", "r²SCAN+rVV10": 47.3, "r²SCAN": 45.5, "PBEsol": 47.8, "LDA": 49.5}, {"member": "HfO2", "r²SCAN+rVV10": 47.8, "r²SCAN": 46.0, "PBEsol": 48.1, "LDA": 50.3}, {"member": "ZrO2", "r²SCAN+rVV10": 45.8, "r²SCAN": 44.0, "PBEsol": 46.6, "LDA": 46.4}], "agreement": {"margin": 0.3, "all methods": {"on_each_member's_sign": {"agree": 3, "disagree": 0}, "on_each_pair's_order": {"agree": 2, "disagree": 0, "too_close_to_tell": 1}}, "r²SCAN against r²SCAN+rVV10": {"on_each_member's_sign": {"agree": 3, "disagree": 0}, "on_each_pair's_order": {"agree": 3, "disagree": 0}, "mean_difference": -1.8, "mean_absolute_difference_as_percent_of_the_mean_size": 3.8, "mean_absolute_difference_in_changes_between_members_as_percent_of_their_mean_size": 0.0}, "PBEsol against r²SCAN+rVV10": {"on_each_member's_sign": {"agree": 3, "disagree": 0}, "on_each_pair's_order": {"agree": 2, "disagree": 0, "too_close_to_tell": 1}, "mean_difference": 0.533, "mean_absolute_difference_as_percent_of_the_mean_size": 1.1, "mean_absolute_difference_in_changes_between_members_as_percent_of_their_mean_size": 25.0}, "LDA against r²SCAN+rVV10": {"on_each_member's_sign": {"agree": 3, "disagree": 0}, "on_each_pair's_order": {"agree": 3, "disagree": 0}, "mean_difference": 1.77, "mean_absolute_difference_as_percent_of_the_mean_size": 3.8, "mean_absolute_difference_in_changes_between_members_as_percent_of_their_mean_size": 95.0}}}, {"quantity": "the polarisation that reverses across the cation planes, in μC/cm²", "methods_and_checks": ["DFT, from structures that the learned potential PET-MAD proposed. Each semilocal functional has its own relaxations, and any other method is a single point on those of r²SCAN+rVV10. A film is a bulk cell, strained from its own composition's stress-free polar phase. The nearest checks against measurements follow, for r²SCAN+rVV10. The polarisation by the tetragonal route, against spontaneous ones inferred from Y-doped HfO2 films: 12% off on 3 values (mark 20%). This met our marks. That polarisation, against √3 times the remanent one of (111) HfO2 films with Ce, Y or Zr: 2.1 times as large on 5 values (mark 20%); the changes are 46% off; 2 of 2 go the right way. This missed our marks. A remanent value counts only the part of a film that is polar and switches."], "members": [{"member": "Hf0.5Zr0.5O2", "r²SCAN+rVV10": 65.4, "r²SCAN": 66.7, "PBEsol": 65.7, "LDA": 65.4}, {"member": "HfO2", "r²SCAN+rVV10": 66.4, "r²SCAN": 67.7, "PBEsol": 66.5, "LDA": 66.2}, {"member": "ZrO2", "r²SCAN+rVV10": 65.3, "r²SCAN": 66.8, "PBEsol": 65.7, "LDA": 65.7}], "agreement": {"margin": 0.3, "all methods": {"on_each_member's_sign": {"agree": 3, "disagree": 0}, "on_each_pair's_order": {"agree": 2, "disagree": 0, "too_close_to_tell": 1}}, "r²SCAN against r²SCAN+rVV10": {"on_each_member's_sign": {"agree": 3, "disagree": 0}, "on_each_pair's_order": {"agree": 2, "disagree": 0, "too_close_to_tell": 1}, "mean_difference": 1.37, "mean_absolute_difference_as_percent_of_the_mean_size": 2.1, "mean_absolute_difference_in_changes_between_members_as_percent_of_their_mean_size": 18.2}, "PBEsol against r²SCAN+rVV10": {"on_each_member's_sign": {"agree": 3, "disagree": 0}, "on_each_pair's_order": {"agree": 2, "disagree": 0, "too_close_to_tell": 1}, "mean_difference": 0.267, "mean_absolute_difference_as_percent_of_the_mean_size": 0.4, "mean_absolute_difference_in_changes_between_members_as_percent_of_their_mean_size": 27.3}, "LDA against r²SCAN+rVV10": {"on_each_member's_sign": {"agree": 3, "disagree": 0}, "on_each_pair's_order": {"agree": 2, "disagree": 0, "too_close_to_tell": 1}, "mean_difference": 0.0667, "mean_absolute_difference_as_percent_of_the_mean_size": 0.3, "mean_absolute_difference_in_changes_between_members_as_percent_of_their_mean_size": 54.5}}}]}